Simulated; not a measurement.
{"formula": "InSb2Se4Br", "space_group": "C2/m", "property": "the gap in a hybrid whose share of exact exchange follows the crystal's screening", "method": {"name": "a dielectric-dependent hybrid, starting from the crystal as relaxed in r²SCAN+rVV10", "program": "dft", "run_in": "DD-r²SCANH with spin–orbit coupling", "in_general": "DD-r²SCANH is r²SCAN with a share 1/ε∞ of exact exchange at every range. Elements beyond Ni bring spin–orbit coupling, except beside some lanthanides. Zero-point motion, narrowing wide gaps by up to 1 eV, is omitted. Allowing for both, over 39 solids (Riemelmoser et al., 2026, Nat. Commun. 17, 8323) its mean error was 0.1 eV for gaps under 4.5 eV and 0.4 above. HSE06 rivals it only below 2 eV. The DFT code gives the permittivity and the levels, and our own scripts find the band edges among them.", "caveats": ["This hybrid has no fitted number, but its authors chose r²SCAN as its base by agreement with measured band gaps, and this crystal may have been among those compared."]}, "caution": "Some of these results are doubtful; see the notes after them.", "structure": {"cell": {"a": 20.929, "b": 4.005, "c": 12.056, "beta": 118.65}, "sites": [["In", "4i", 0.1636, 0, 0.4394], ["Sb", "4i", 0.2038, 0, 0.0933], ["Sb", "4i", 0.4523, 0, 0.2222], ["Se", "4i", 0.0381, 0, 0.2162], ["Se", "4i", 0.1798, 0, 0.8594], ["Se", "4i", 0.2877, 0, 0.6556], ["Se", "4i", 0.4015, 0, 0.9768], ["Br", "4i", 0.395, 0, 0.4669]], "relaxed_in": "r²SCAN+rVV10", "starting_structure": "a measured one from the Crystallography Open Database"}, "values": {"band_gap_by_DD-r²SCANH_in_eV": 1.59, "excess_of_the_least_direct_gap_over_the_band_gap_by_DD-r²SCANH_in_eV": 0.07, "electronic_permittivity_by_r²SCAN": 11.1}, "notes_on_the_results": {"notes": ["The DFT code calculated the crystal as relaxed in r²SCAN+rVV10, with no atom moved, in the dielectric-dependent hybrid DD-r²SCANH, which here is r²SCAN with 9.0% exact exchange at every range.", "That share is the inverse of the electronic permittivity, which by perturbation theory in r²SCAN is 11.1, the mean of the principal values 7.9, 11.6 and 13.8. One share is a rough description of screening that differs so much by direction.", "Band gap in DD-r²SCANH, with spin–orbit coupling: 1.59 eV, indirect, from a point near k = (0.46, 0, 0.08) to a point near k = (0.58, 0, −0.5). At their nearest, the two edges' k-points lie 0.27 Å⁻¹ apart. The least direct gap is 1.66 eV, at a point near k = (0.52, 0, 0.04). Without the coupling the band gap is 1.66 eV. The change that the coupling makes was found on a coarser k-mesh. Here k is in the reciprocal axes of the conventional cell."]}, "run_times": {"this_calculation": ["r²SCAN DFPT permittivity and Born charges with their ground state (16 atoms, 60 k-points, further k-points of its own for the field's response): 3.1 min on 16 vCPUs (AMD EPYC).", "r²SCAN-based global hybrid single point with band energies (16 atoms, 48 k-points, bands at 6 k-points): 1.9 h on 32 vCPUs (Intel Xeon).", "r²SCAN-based global hybrid single point with band energies (16 atoms, 15 k-points, bands at 7 k-points): 93 s on 16 vCPUs (AMD EPYC).", "r²SCAN+SOC single point with band energies (16 atoms, 24 k-points, with a search for the band edges over many further k-points): 20 s on 16 vCPUs (AMD EPYC).", "r²SCAN-based global hybrid+SOC single point with band energies (16 atoms, 15 k-points, bands at 4 k-points): 6.4 min on 32 vCPUs (AMD EPYC).", "Together these used 65 vCPU-hours."]}}